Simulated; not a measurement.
{"formula": "In2O3", "space_group": "Ia-3", "property": "a dopant's or impurity's charge states, levels and formation energy", "of": {"defect": "Zr on In's site", "site": ["In", "24d", 0.2839, 0, 0.25]}, "series": ["Guests on In's site in In2O3 (Ia-3)", "Zr on In's site in different crystals"], "results": {"r²SCAN": {"method": {"name": "r²SCAN supercell at one k-point, searched from several starting structures in PBEsol, corrected for its size, and set against HSE06's band edges, with the energies of the states that are stable or nearly so from a larger supercell of 160 atoms", "program": "VASP 6.6.1 for the supercells and the alignment of the band edges, and our DFT code for the host's permittivities, gap in HSE06 and competing phases, with our own scripts for the search, the relaxations and the size correction", "known_error": "As it's run here, against 33 measured levels of 4d and 5d metals on a site (21 in Si or Ge), this method was 0.18 eV off on average, or 14% of the gap (35% at worst), and mostly too high, where guessing mid-gap is 26% off. Any that it didn't find in the gap (5) count as at its edge. That passed our mark. As it's run here, 16 levels of single donors were 0.12 eV from measured ones on average, or 39% of their mean depth. It gave no value for 4 more, which may be the harder ones. The tests of the method as it's run here weren't blind: the calculation, and our rules for which values count, were refined after results on those cases had been seen, though nothing was fitted to them. With earlier builds and no larger supercell, a blind test missed our pass mark on 20 donors, whose depths were 0.15 eV from measured ones on average (75% of the mean depth). Formation energies were checked only for 8 interstitial 3d metals in Si, and were 0.43 eV (16%) from measured ones on average, and mostly too low.", "formation_energies": "They are VASP's, all raised by 0.06 eV, which is our DFT code's difference from it on single points at a charge of +1, each with its own elements. That is because VASP's PAW files here are lighter."}, "values": {"host_band_gap_in_HSE06_eV": 2.6, "stable_charges": [1, 0], "further_charges_may_be_stable": true, "transition_levels": [{"charges": "+1/0", "rests_on": "a hydrogen-like model with r²SCAN's band mass", "above_valence_band_eV": 2.58, "below_conduction_band_eV": 0.03, "kind": "shallow donor"}], "formation_energy_with_fermi_level_at_valence_band_top_eV": {"+1": -2.78, "0": -0.2}, "formation_energy_with_fermi_level_in_mid_gap_eV": -1.48, "growth_for_these_energies": {"favours_the_defect": "most", "chemical_potentials_from_elements_at_0_K_eV": {"Zr": -5.1, "In": -0.02}, "in_equilibrium_with": ["solid InO from Alexandria", "solid ZrO₂ from the Materials Project"]}}, "bader_charges": {"method": "Bader's partition of r²SCAN's density in our DFT code, on VASP's structures and spins, in units of e. They are usually much smaller than formal charges.", "by_the_cell's_charge": {"+1": {"guest": 2.67, "atom_that_it_replaces": 1.95, "nearest_neighbours": [{"element": "O", "count": 6, "mean_charge": -1.33, "in_the_perfect_crystal": -1.3}]}}}, "second_code": {"method": "Our DFT code repeated the stable states in r²SCAN as single points on VASP's structures and spins, with its own PAW files and its own energies of the elements. It then searched each for a lower electronic state, with the spin free and the atoms held. The structures, the band edges, any change in a larger supercell and any hydrogen-like estimate are taken from the first calculation, so those aren't checked.", "formation_energy_from_the_elements_in_mid_gap": {"VASP_eV": -6.62, "dft_eV": -6.55, "difference_as_percent": 1.0}, "search_by_charge": {"+1": "It found no state more than 0.05 eV lower."}}}, "HSE06": {"method": {"name": "HSE06 supercell at one k-point, with the atoms relaxed from where r²SCAN left them after a search in PBEsol, and corrected for its size, with r²SCAN's changes of energy in a larger supercell of 160 atoms", "program": "Our DFT code, after the semilocal runs in VASP 6.6.1, with our own scripts for the search, the relaxations and the size correction", "known_error": "As it's run here, against 33 measured levels of 4d and 5d metals on a site (21 in Si or Ge), this method was 0.12 eV off on average, or 10% of the gap (32% at worst), and mostly too high, where guessing mid-gap is 26% off. Any that it didn't find in the gap (6) count as at its edge. That passed our mark. As it's run here, 19 levels of single donors were 0.10 eV from measured ones on average, or 32% of their mean depth. It gave no value for 1 more, which may be the harder ones. The tests of the method as it's run here weren't blind: the calculation, and our rules for which values count, were refined after results on those cases had been seen, though nothing was fitted to them. With an earlier build of VASP, no larger supercell and the atoms held, a blind test missed our pass mark on 20 donors, whose depths were 0.13 eV from measured ones on average (59% of the mean depth)."}, "values": {"host_band_gap_eV": 2.61, "stable_charges": [1, 0], "further_charges_may_be_stable": true, "transition_levels": [{"charges": "+1/0", "rests_on": "a hydrogen-like model with r²SCAN's band mass", "above_valence_band_eV": 2.58, "below_conduction_band_eV": 0.03, "kind": "shallow donor"}]}}, "DD-RSH-CAM": {"method": {"name": "DD-RSH-CAM supercell at one k-point, with the atoms relaxed from where r²SCAN left them after a search in PBEsol, and corrected for its size, with r²SCAN's changes of energy in a larger supercell of 160 atoms", "program": "Our DFT code, after the semilocal runs in VASP 6.6.1, with our own scripts for the search, the relaxations and the size correction", "known_error": "As it's run here, against 31 measured levels of 4d and 5d metals on a site (21 in Si or Ge), this method was 0.17 eV off on average, or 13% of the gap (32% at worst), and mostly too high, where guessing mid-gap is 25% off. Any that it didn't find in the gap (6) count as at its edge. That passed our mark. It gave no value for 2 more. As it's run here, 20 levels of single donors were 0.15 eV from measured ones on average, or 50% of their mean depth, and mostly too deep. The tests of the method as it's run here weren't blind: the calculation, and our rules for which values count, were refined after results on those cases had been seen, though nothing was fitted to them. With an earlier build of VASP, no larger supercell and the atoms held, a blind test missed our pass mark on 17 donors, whose depths were 0.19 eV from measured ones on average (79% of the mean depth)."}, "values": {"host_band_gap_eV": 3.68, "stable_charges": [1, 0], "further_charges_may_be_stable": true, "transition_levels": [{"charges": "+1/0", "rests_on": "a hydrogen-like model with r²SCAN's band mass", "above_valence_band_eV": 3.65, "below_conduction_band_eV": 0.03, "kind": "shallow donor"}]}}}, "agreement": "The functionals r²SCAN, HSE06 and DD-RSH-CAM agree that this defect can turn positive (a donor level), and that it is stable at a charge of +1 and 0. A level counts here however deep it is, and needn't dope the crystal. Further charges may be stable in each. The one level that can be compared is (+1/0): r²SCAN, HSE06 and DD-RSH-CAM make it shallow by the same hydrogen-like model, and differ by under 1% of the gap. These results aren't independent: the hybrids start from r²SCAN's structures and spins, or from each other's, and try no other charge, and r²SCAN takes HSE06's band edges.", "formation_energy_from_the_elements_in_mid_gap": {"about": "The guest comes from its element at 0 K, and any atom that it replaces returns to its own, so no compound limits their chemical potentials. The Fermi level is in the middle of HSE06's gap, and each method has its own lowest charge there. The elements have r²SCAN's structures and magnetic orders in each method, but for weak moments and moves worth under 0.05 eV, and any change that r²SCAN found in a larger supercell is added in each. Unless it's noted otherwise, the r²SCAN and rev-vdW-DF2 values are VASP's, shifted by our DFT code's difference from it on single points in r²SCAN. The HSE06 value comes from the same code and supercells as its levels, with no dispersion forces. The rev-vdW-DF2 value comes from single points in VASP on r²SCAN's structures and spins, at each charge within 0.5 eV of the lowest in r²SCAN. HSE06's and rev-vdW-DF2's formation energies haven't been checked against measurements. HSE06's value rests on elemental Zr, and a hybrid is poorly suited to a metal with partly filled d bands.", "r²SCAN": {"program": "VASP, shifted towards our DFT code", "charge": 1, "energy_eV": -6.55}, "HSE06": {"program": "our DFT code", "charge": 1, "energy_eV": -6.76, "by_charge_with_fermi_level_at_valence_band_top_eV": {"+1": -8.07}}, "rev-vdW-DF2": {"program": "VASP, shifted towards our DFT code", "charge": 1, "energy_eV": -6.46}, "agreement": {"on_the_sign": "they agree", "spread_eV": 0.3, "spread_as_percent_of_the_mean_size": 5}}, "explaining_quantities": {"about": "These are for the first supercell, and the charges that came out stable, except those whose energy is only an estimate. Each functional relaxes from the last one's structure, and stops once it's predicted to gain under 8 meV more (16 in r²SCAN, after its first step), so distances may be a few hundredths of an Å off its own minimum, or still the last one's. One k-point can split bonds that should be equal, by as much as 6% for a soft centre in a narrow gap, and so a splitting of that size doesn't show a real distortion. A guest's move off its site may be false too. Orbitals are Kohn–Sham ones at the supercell's one k-point, which misses the band edges, and count from that functional's own valence-band top with no correction for the cell's charge, so they aren't transition levels. The nearest atoms needn't all be bonded.", "host_band_edges_on_r²SCAN's_structure_with_the_mean_potentials_aligned": {"r²SCAN": {"valence_band_top_eV": 0.0, "conduction_band_bottom_eV": 1.66}, "HSE06": {"valence_band_top_eV": -0.75, "conduction_band_bottom_eV": 1.85}}, "host_static_permittivity_in_r²SCAN_principal_values": [10.5, 10.5, 10.5], "r²SCAN": {"moments_and_shares": "within VASP's atomic spheres", "nearest_atoms_of_the_replaced_atom_Å": {"O": [2.14, 2.14, 2.21, 2.21, 2.23, 2.23]}, "by_charge": {"+1": {"nearest_atoms_Å": {"O": [2.08, 2.08, 2.1, 2.1, 2.2, 2.2]}, "guest_off_its_site_Å": 0.0, "largest_move_of_a_host_atom_Å": 0.11, "the_cell's_moment_μB": 0, "highest_filled_orbital": {"eV": -0.07, "percent_on_the_guest": 0}, "lowest_empty_orbital": {"eV": 2.59, "percent_on_the_guest": 0}}}}, "HSE06": {"moments_and_shares": "Hirshfeld's and Voronoi's, in our DFT code", "nearest_atoms_of_the_replaced_atom_Å": {"O": [2.14, 2.14, 2.2, 2.21, 2.22, 2.23]}, "by_charge": {"+1": {"nearest_atoms_Å": {"O": [2.06, 2.06, 2.09, 2.09, 2.19, 2.19]}, "guest_off_its_site_Å": 0.01, "largest_move_of_a_host_atom_Å": 0.12, "the_cell's_moment_μB": 0, "highest_filled_orbital": {"eV": -0.07, "percent_on_the_guest": 0}, "lowest_empty_orbital": {"eV": 3.54, "percent_on_the_guest": 0}}}}, "DD-RSH-CAM": {"moments_and_shares": "Hirshfeld's and Voronoi's, in our DFT code", "nearest_atoms_of_the_replaced_atom_Å": {"O": [2.14, 2.14, 2.21, 2.21, 2.22, 2.22]}, "by_charge": {"+1": {"nearest_atoms_Å": {"O": [2.06, 2.06, 2.09, 2.09, 2.18, 2.18]}, "guest_off_its_site_Å": 0.0, "largest_move_of_a_host_atom_Å": 0.12, "the_cell's_moment_μB": 0, "highest_filled_orbital": {"eV": -0.07, "percent_on_the_guest": 0}, "lowest_empty_orbital": {"eV": 4.64, "percent_on_the_guest": 0}}}}}, "structure": {"host": {"relaxed_in": "r²SCAN", "relaxed_by": "our DFT code", "cell": {"a": 10.157}, "sites": [["In", "8a", 0, 0, 0], ["In", "24d", 0.2839, 0, 0.25], ["O", "48e", 0.0954, 0.1401, 0.6322]], "starting_structure": "a measured one from the Crystallography Open Database"}, "defect_in_r²SCAN": {"supercell_vectors_Å": [[0.0, 0.0, -10.157], [0.0, 10.157, 0.0], [10.157, 0.0, 0.0]], "the_16_nearest_atoms_from_the_guest_by_charge_Å": {"+1": [["O", -1.52, -0.92, -1.07], ["O", -1.52, 0.92, 1.07], ["O", 0.71, -1.28, 1.5], ["O", 0.71, 1.28, -1.51], ["O", 1.19, -1.42, -1.18], ["O", 1.19, 1.42, 1.18], ["In", 2.21, 0.01, 2.55], ["In", 2.21, -0.01, -2.55], ["In", 2.21, -2.56, 0.33], ["In", 2.21, 2.56, -0.33], ["In", -0.35, 2.22, 2.57], ["In", -0.35, -2.22, -2.57], ["O", 3.51, -0.97, 1.11], ["O", 3.51, 0.97, -1.11], ["In", -0.36, -2.89, 2.54], ["In", -0.36, 2.89, -2.54]]}}}, "notes": {"on all the methods": ["Charges from +1 to −1 were calculated, in a supercell of 80 atoms whose images lie 10.2 Å apart. There, at one mean-value k-point, away from Γ, VASP relaxed 26 defect structures with PBEsol, and then, with r²SCAN, the best at each charge that the defect held. A relaxation stops, often at its first step in the second functional, once it is predicted to gain under 4 meV more in the first or 8 meV in the second (16 after its first step), and that gain is counted. One that runs out of steps may have up to 50 meV left. The size correction (after Kumagai and Oba) uses a static permittivity of 10.5. Of the structures in PBEsol, 4 began from random distortions on the reported site, at a charge of +1. Where PBEsol left other forms near the best there, the lowest few were relaxed in r²SCAN too. That stage found no clearly lower state that is counted. Each of two sites of In had its own search through the charges. The numbers here are for the site In2, on which the defect costs least in r²SCAN, to within 0.05 eV, at a charge of +1.", "The levels on the other site are only for information, and are from r²SCAN's energies in the first supercell, counted from HSE06's valence-band top. On In1 it costs 0.20 eV more in mid-gap, and has (+1/0) shallow, about 0.026 eV from the conduction-band bottom by a hydrogen-like model.", "Only the nearest neighbours are listed, so longer bonds may be left out.", "An element's sites are numbered in the order in which the structure lists them.", "Every value leaves out spin–orbit coupling, which in r²SCAN hardly changes the host's gap.", "The host was relaxed with its symmetry kept. On a coarser k-mesh that both codes took, VASP's gap with the supercell's PAW files differs from our DFT code's in HSE06 by +0.003 eV (+0.1%), and in DD-RSH-CAM by −0.003 eV (−0.1%).", "DD-RSH-CAM's share of exact exchange comes from the electronic permittivity in r²SCAN, and wasn't made self-consistent. Fitted to the screening in the random-phase approximation on r²SCAN's bands, its inverse range is 1.40 Å⁻¹.", "The search can still miss a lower structure. In 91 settled defects of a random sample, twelve further random starting structures at each charge that they held lowered the least energy at some Fermi level by over 0.1 eV in 11, in r²SCAN's first supercell. The median of those falls was 0.4 eV (17% of the gap), and the largest 1.9 eV. Counting unstable charges too, 27 of 424 states fell by over 0.1 eV. This record's values include no such further random structures.", "To scale any error here, 0.1 eV is 3.8% of this crystal's gap in HSE06. The tests and other runs of ours that the methods' notes cite mostly used earlier builds of the programs."], "on r²SCAN": ["Its formation energy is below zero at every Fermi level, so either the crystal takes up this defect in bulk, or a competing phase that would limit it isn't listed.", "Aligned by the mean electrostatic potential, HSE06's valence-band top lies 0.75 eV below r²SCAN's, and its conduction-band bottom 0.19 eV above r²SCAN's, whose gap is 1.66 eV with the supercell's settings. Unless it is said below, a deep level stays put while those edges move, so its depth changes by that edge's shift.", "With r²SCAN, VASP also relaxed the states that are stable or nearly so in a larger supercell, of 160 atoms whose images lie 14.4 Å apart, and corrected them likewise. That changed their energies by −0.01 eV at +1. The results include those changes, while the structures are the first cell's. Any other charge takes the change of the nearest one that was repeated. Counting from the valence-band top, the first cell alone gave (+1/0) shallow, about 0.026 eV from the conduction-band bottom by a hydrogen-like model.", "The level (+1/0) is shallow: no deeper state of its electron was found by a search that began in PBEsol, and a hydrogen-like model with a calculated band mass of 0.21 free-electron masses binds it by roughly 0.026 eV.", "At a charge of +1, it has 6 O at 2.08 to 2.20 Å, where In had 6 O at 2.14 to 2.23 Å.", "Where Zr has a partly filled d or f shell, its levels are less sure, since r²SCAN misplaces such a shell. At a charge of −1 the extra electrons spread widely from each of the search's usual starting structures that settled in PBEsol, whose conduction band lies too low. So four distorted starting structures were relaxed again at a k-point where that band lies 1.64 eV higher. None gave a settled structure with those electrons localised in the gap. A DX centre isn't ruled out.", "O₂ is taken as no richer than at 1000 K and 1 bar, and all else is at 0 K.", "HSE06 often makes so wide a gap too narrow, by a few tenths of an eV or, in the widest, by over 2 eV, so levels may lie further from one edge or both than is given, and one just inside the true gap may be missed. The edges' error also passes into the formation energies of charged states, and of those with a shallow or localised carrier.", "The chemical potentials rest on energies at 0 K in r²SCAN, by our DFT code, of the elements, the host and any competing phases, each relaxed within its symmetry and searched for lower magnetic states in small cells. Those phases were picked from lists of known and predicted crystals by earlier calculations and learned potentials' estimates, so one may have been missed. Unmeasured cells that seem to be only the host with a little of the guest weren't counted.", "The potentials depend on a compound of which our lists have no measured structure. If it isn't really so stable, the defect would usually cost less."], "on HSE06": ["Our DFT code then relaxed the perfect cell and two of the defect's structures in HSE06, on the same lattice. The perfect cell's atoms hardly moved. The valence-band top and the gap of 2.61 eV are HSE06's by our DFT code for the crystal's own cell, whose atoms were relaxed likewise, but on a k-mesh and with its symmetry kept. That hardly changed the gap.", "At each structure's end our DFT code searched for a lower electronic state, with the net spin free. The atoms were held in that search, so it can miss a state that is lower only once they have moved. For the states that count it found none more than 0.03 eV lower.", "With r²SCAN, VASP also relaxed the states that are stable or nearly so in a larger supercell, of 160 atoms whose images lie 14.4 Å apart, and corrected them likewise. That changed their energies by −0.01 eV at +1. HSE06 wasn't run in that cell, and its energies at those charges are given the same changes. Any other charge takes the change of the nearest one that was repeated.", "As the Fermi level rises through the gap, the defect's charge goes from +1 to 0. (+1/0) is shallow: no deeper state of its electron was found, and a hydrogen-like model with a calculated band mass of 0.21 free-electron masses binds it by roughly 0.026 eV. No negative state was found to be stable in the gap.", "Counting from the valence-band top, the study from r²SCAN's energies, in the same gap, has (+1/0) shallow, about 0.026 eV from the conduction-band bottom by a hydrogen-like model.", "At a charge of +1, it has 6 O at 2.06 to 2.19 Å, where In had 6 O at 2.14 to 2.23 Å.", "In HSE06 some of the charge is in a band at a charge of 0, so that state is left out.", "The defect's own relaxation in HSE06 gained 0.01 eV at +1.", "Where Zr has a partly filled d or f shell, its levels are less sure, since its starting structures and spins come from semilocal functionals, and a hybrid too can misplace such a shell. At a charge of −1 the extra electrons spread widely from each of the search's usual starting structures that settled in PBEsol, whose conduction band lies too low. So four distorted starting structures were relaxed again at a k-point where that band lies 1.64 eV higher. None gave a settled structure with those electrons localised in the gap. A DX centre isn't ruled out.", "These further numbers aren't settled. A state at a charge of 0 isn't counted, since some of the charge is in a band. If it is counted, then by HSE06's own states, at +1 and 0, (+1/0) lies 0.68 eV inside the conduction band. The energy of so spread an electron depends on the cell. At its one k-point, the perfect crystal's lowest empty level lies 0.93 eV above the conduction-band bottom, and the electron gains up to 0.12 eV by exchange with itself.", "A shallow level's depth isn't the hybrid's own, since the model takes the mass and permittivity that the study in r²SCAN used. HSE06 often makes so wide a gap too narrow, by a few tenths of an eV or, in the widest, by over 2 eV, so levels may lie further from one edge or both than is given, and one just inside the true gap may be missed."], "on DD-RSH-CAM": ["Our DFT code then relaxed the perfect cell and two of the defect's structures in DD-RSH-CAM, on the same lattice. The perfect cell's atoms moved by up to 0.01 Å, which gained 0.03 eV, and the defect's structures were given the same moves beforehand. The valence-band top and the gap of 3.68 eV are DD-RSH-CAM's by our DFT code for the crystal's own cell, whose atoms were relaxed likewise, but on a k-mesh and with its symmetry kept. That hardly changed the gap. DD-RSH-CAM's share of exact exchange falls from 100% at short range to 23% at long range, which is the inverse of the crystal's electronic permittivity, and is half way between at 0.3 Å.", "At each structure's end our DFT code searched for a lower electronic state, with the net spin free. The atoms were held in that search, so it can miss a state that is lower only once they have moved. For the states that count it found none more than 0.03 eV lower.", "With r²SCAN, VASP also relaxed the states that are stable or nearly so in a larger supercell, of 160 atoms whose images lie 14.4 Å apart, and corrected them likewise. That changed their energies by −0.01 eV at +1. DD-RSH-CAM wasn't run in that cell, and its energies at those charges are given the same changes. Any other charge takes the change of the nearest one that was repeated.", "As the Fermi level rises through the gap, the defect's charge goes from +1 to 0. (+1/0) is shallow: no deeper state of its electron was found, and a hydrogen-like model with a calculated band mass of 0.21 free-electron masses binds it by roughly 0.026 eV. No negative state was found to be stable in the gap.", "Counting from the valence-band top, the study from r²SCAN's energies, in HSE06's gap of 2.6 eV, has (+1/0) shallow, about 0.026 eV from the conduction-band bottom by a hydrogen-like model.", "At a charge of +1, it has 6 O at 2.06 to 2.18 Å, where In had 6 O at 2.14 to 2.22 Å.", "In DD-RSH-CAM some of the charge is in a band at a charge of 0, so that state is left out.", "The defect's own relaxation in DD-RSH-CAM gained 0.01 eV at +1.", "Where Zr has a partly filled d or f shell, its levels are less sure, since its starting structures and spins come from semilocal functionals, and a hybrid too can misplace such a shell. At a charge of −1 the extra electrons spread widely from each of the search's usual starting structures that settled in PBEsol, whose conduction band lies too low. So four distorted starting structures were relaxed again at a k-point where that band lies 1.64 eV higher. None gave a settled structure with those electrons localised in the gap. A DX centre isn't ruled out.", "These further numbers aren't settled. A state at a charge of 0 isn't counted, since some of the charge is in a band. If it is counted, then by DD-RSH-CAM's own states, at +1 and 0, (+1/0) lies 0.42 eV inside the conduction band. The energy of so spread an electron depends on the cell. At its one k-point, the perfect crystal's lowest empty level lies 0.96 eV above the conduction-band bottom, and the electron gains up to 0.41 eV by exchange with itself.", "A shallow level's depth isn't the hybrid's own, since the model takes the mass and permittivity that the study in r²SCAN used. In our tests on oxides of Zn, Cd or main-group metals, DD-RSH-CAM's gap was usually wider than the measured one, in nine of them by 0.7 eV on average. So this gap may be too wide, and levels may lie nearer one edge or both than is given."]}, "run_times": ["HSE06 single point, with a search for lower states, in our DFT code (80 atoms): 14 s on one H100.", "HSE06 relaxation, with a search for lower states, in our DFT code (80 atoms): 13 s on one H200.", "HSE06 band edges of the host in our DFT code (40 atoms): 54 s on 16 vCPUs (AMD EPYC).", "HSE06 relaxation of the host's own cell in our DFT code (40 atoms): 105 s on 8 vCPUs (AMD EPYC).", "HSE06 band edges of the host in our DFT code (40 atoms): 225 s on 8 vCPUs (Intel Xeon).", "HSE06 relaxation, with a search for lower states, in our DFT code, 2 runs (80 atoms): 356 to 480 s each on 8 vCPUs (AMD EPYC).", "DD-RSH-CAM single point, with a search for lower states, in our DFT code (80 atoms): 454 s on 8 vCPUs (AMD EPYC).", "DD-RSH-CAM relaxation, with a search for lower states, in our DFT code, 3 runs (80 atoms): 398 to 789 s each on 8 vCPUs (AMD EPYC).", "DD-RSH-CAM band edges of the host in our DFT code (40 atoms): 102 s on 16 vCPUs (AMD EPYC).", "DD-RSH-CAM relaxation of the host's own cell in our DFT code (40 atoms): 226 s on 8 vCPUs (Intel Xeon).", "DD-RSH-CAM band edges of the host in our DFT code (40 atoms): 318 s on 8 vCPUs (AMD EPYC).", "HSE06 single point of a reference in our DFT code, 2 runs (1 to 2 atoms): 26 to 41 s each on 8 vCPUs (AMD EPYC).", "r²SCAN single point, with a search for lower states, in our DFT code, 2 runs (80 atoms): 42 to 65 s each on 8 vCPUs (AMD EPYC).", "r²SCAN single point of a reference in our DFT code, 2 runs (1 to 2 atoms): 4 to 8 s each on 8 vCPUs (AMD EPYC)."]}